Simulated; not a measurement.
{"what": "Modifying a surface, as before an etch: added HF, on a rearranged form of amorphous Si₃N₄ with F and NH", "coverage": "8 HF molecules in the cell, which is 6.9 per nm²", "series": "The coverage changes, through 1, 2, 4, 6 and 8 in the cell.", "method": "Plane-wave PAW DFT in our DFT code, with a smooth cutoff centred on 570 eV, a Γ-centred 2×2 mesh, a dipole correction, and Gaussian smearing of 0.02 eV, extrapolated to zero. Slabs and gases were relaxed in r²SCAN+rVV10. RPBE, rev-vdW-DF2 and HSE06 are single points on the r²SCAN+rVV10 structures and lattice, and of those only rev-vdW-DF2 has dispersion. The cell keeps the untreated lattice, so a modified layer can be strained. Energies have no zero-point, thermal or spin–orbit terms, and none is a barrier. Each slab's energy had a search for lower electronic states, spin-polarised ones included (a lighter one in HSE06). Each gas is the lowest of a few shapes, in each functional's own lowest spin, which needn't be the measured ground state.", "starting_surface": "F₅H₁₈N₄₁Si₃₁, over 116.4 Å². The slab was cut from a glass that learned NEP potentials quenched from the melt, and that r²SCAN+rVV10 relaxed to zero stress. Its lower part is held, and the cut bonds there are capped with H. The learned PET-MAD-S 1.6 annealed both the glass and the slab's top, and r²SCAN+rVV10 then chose among several forms. This is one patch of 1.2 nm² of one glass, whose sites differ from each other and from other patches'. Its top has tetrahedra that share an edge, which may be unusually reactive. All that, and any count in its name, describes the surface as it was first made. A further search with nothing added, on learned potentials and then in DFT, found a rearranged form, which is the start here. Its energy against the first, in eV a cell, is -1.71 in r²SCAN+rVV10, -2.03 in RPBE and -1.61 in rev-vdW-DF2. Back bonds broken: 8 Si–N. New ones: 8 Si–N. Pairs of tetrahedra that share an edge, which may be unusually reactive: 7, against 5 at first. Some H has gone into the slab, down to 1.8 Å under the first form's top cation. Atoms other than H, N, O, S and halogens that lie over 1.2 Å from the first places that they best match: 5 Si (up to 2.2 Å; 1 lifted, by up to 1.9). A real surface needn't have this form.", "search": "Basin hopping with short anneals, on the learned potentials PET-MAD-XS and PET-MAD-S (1.6), which have no spin, tried 9,869 structures, with the added atoms on the surface, in its bonds and beneath it. From the lowest, 400 more were tried on another learned potential. In at least one round the lowest there didn't count, as part of its layer had come off or stood too high. The lowest from a search that began on the surface as it was first made was a start and a candidate too. The lowest structures at a neighbouring coverage (after a further search) were also tried here, first on a learned potential. The surface's own atoms could move, but none was added or lost. A structure didn't count if a molecule had come off (but for a hydride that hydrogen bonds hold), if two like added atoms had bonded, if one lay among the held atoms, or if it stood over 6 Å above the starting top. DFT calculated 21 of them and relaxed 13, with PET-MAD-S choosing the optimiser's steps. The lowest in this cell needn't be the real surface's form, nor one that it can reach.", "known_errors": "This surface's values haven't been checked against measurements. On elemental metals, r²SCAN+rVV10 overbound 14 measured adatoms by a mean 12% of their bonds (0.41 eV), and RPBE erred by 5%. Against nine measured enthalpies of reactions among main-group gases, the bare electronic energies were off by a mean 2% (0.16 eV) in r²SCAN+rVV10, 8% in RPBE, 5% in rev-vdW-DF2 and 2% in HSE06. Against four of tungsten's fluorides, which also lack spin–orbit coupling, r²SCAN+rVV10 overbound by a mean 7% (0.9 eV). Removal energies haven't been checked against measurements, and aren't etch rates. They can jump by several eV between coverages, with how well the hole heals. Of about 1,600 whose remaining atoms another calculation also reached, a fifth were over 10% lower with the rest in its lowest known form. RPBE's removal energies can be far below the others'. In one test each on Si, TiN and HfO₂, relaxing the slabs in RPBE at its own volume raised them by 1, 5 and 19% (up to 0.65 eV), which closed under a fifth of that difference. A second search, twice as hard and from another seed, ended over 0.05 eV a cell above or below the first in 3 of 78 plain overlayers, and in 33 of 76 rebuilt layers. Those 33 differed by a median 3% of the mean reaction energy (0.04 eV), and four by over 10%. On the same structures and one k-point, VASP differed from our DFT code by a mean 0.7% in both 173 reaction energies (0.01 eV) and 100 removal energies (0.03 eV). Lower structures can still have been missed. A rebuilt layer's shift of levels depends on the structure that its search ended in, which all the methods share. In 76 such layers a second search moved it by a mean 22% (0.24 eV) in r²SCAN+rVV10, and by up to 2 eV, with a change of sign. It moved 78 plain overlayers' shifts by a mean 4%, and seven of those by 0.05 to 0.5 eV.", "lowest_structure_in_r²SCAN+rVV10": "Back bonds broken in the cell: 8 (3 of them to the starting surface's bridging OH, NHₓ or F). Added atoms that lie beneath a neighbour, other than H on N, O or a halogen: 1. Atoms other than H, N, O, S and halogens that lie over 1.2 Å from the starting places that they best match: 2 Si (up to 4.6 Å). Still whole: 0 of the 8 HF. New bonds among the surface's own atoms: 1 Si–N. Formed, and still on the surface: 2 NH₃ (1 bonded to an atom of the surface).", "reaction_energies_eV (negative is downhill)": [{"reaction": "HF(g) → HF(surface, split or whole)", "mean_from_the_starting_surface": {"r²SCAN+rVV10": -1.79, "RPBE": -1.33, "rev-vdW-DF2": -1.6, "HSE06": -1.56}, "methods_on_its_sign": "they agree", "mean_from_6_to_8_in_the_cell": {"r²SCAN+rVV10": -1.39, "RPBE": -1.0, "rev-vdW-DF2": -1.25, "HSE06": -1.18}}], "taking_off_an_atom": {"about": "The energy to take one atom of the surface into the gas, alone or with ligands from within 5 Å. PET-MAD-S ranked up to 12 unlike atoms that have enough within that reach, mostly with only their own and the nearest others, and DFT relaxed what the easiest of those left behind. That had no further search, so each value is an upper bound on its reaction's energy in this cell. A lone atom was taken from a modified site. Bonds and moves are net changes, since a like atom can drop into the hole. Only these products were tried.", "from_this_surface": [{"leaves_as": "SiF₄(g)", "its_unpaired_electrons_in_r²SCAN+rVV10": 0, "energy_eV": {"r²SCAN+rVV10": 2.08, "RPBE": 0.78, "rev-vdW-DF2": 1.79, "HSE06": 1.35}, "methods_on_the_sign": "they agree", "bonds_cut": {"Si–F": 1, "Si–N": 2}, "net_bonds_gained_by_the_rest": {"Si–N": 2}, "its_ligands": "It had 3 of its 4 ligands, and took 1 from other atoms.", "atoms_tried": 6, "largest_move_of_the_rest_Å": 2.98}, {"leaves_as": "NH₃(g)", "its_unpaired_electrons_in_r²SCAN+rVV10": 0, "energy_eV": {"r²SCAN+rVV10": 0.75, "RPBE": 0.27, "rev-vdW-DF2": 0.7, "HSE06": 0.51}, "methods_on_the_sign": "they agree", "its_ligands": "It had 3 of its 3 ligands already.", "atoms_tried": 4, "largest_move_of_the_rest_Å": 2.25}]}, "the_modified_layer": {"about": "All in r²SCAN+rVV10, as means over each group. For the surface's own atoms, two numbers are the values before and after the modification. Bonds are judged by distance. A back bond joins two of the starting surface's atoms, other than H and terminal groups, and counts as broken once it's 25% longer or another atom has gone into it. ICOHP (more negative for a stronger covalent bond, and not a bond energy) and the bond order ICOBI come from our DFT code's own, still provisional projection, and compare only between bonds of the same elements. Bader's charges are left out where their basins are in doubt. Löwdin's depend on the projection, and show only trends.", "added_atoms": [{"atoms": "7 F, bonded to 1 Si", "height_over_those_Å": 0.5, "Bader_charge_e": -0.88, "Löwdin_charge_e": -0.48, "F–Si": {"length_Å": 1.596, "ICOHP_eV": -8.7, "ICOBI": 0.64}}, {"atoms": "1 F, bonded to 1 Si, with at least one of those over 0.6 Å above it", "height_over_those_Å": -1.35, "Bader_charge_e": -0.87, "Löwdin_charge_e": -0.54, "F–Si": {"length_Å": 1.69, "ICOHP_eV": -7.0, "ICOBI": 0.49}}, {"atoms": "8 H, bonded to 1 N", "height_over_those_Å": 0.49, "Bader_charge_e": 0.43, "Löwdin_charge_e": 0.34, "H–N": {"length_Å": 1.023, "range_Å": [1.01, 1.08], "ICOHP_eV": -8.75, "ICOBI": 0.83}}], "lowest_and_highest_added_atom_over_the_starting_top_Å": [-4.05, 2.07], "mean_distance_to_the_nearest_like_added_atom_Å": {"H": 2.56, "F": 2.63}, "the_surface's_atoms": [{"atoms": "4 N, bonded to 1 H of the added atoms", "rise_Å": 0.01, "Bader_charge_e": [-2.37, -2.02], "change_of_Löwdin_charge_e": 0.05, "back_bonds_an_atom": {"before": 3.0, "kept": 2.0, "broken": 1.0}, "kept_back_bonds": {"to": "Si", "length_Å": [1.75, 1.712], "ICOHP_eV": [-8.06, -8.43], "ICOBI": [0.803, 0.817]}}, {"atoms": "2 lifted N, bonded to 2 H of the added atoms", "rise_Å": 2.81, "Bader_charge_e": [-2.0, -1.22], "change_of_Löwdin_charge_e": 0.22, "back_bonds_an_atom": {"before": 2.0, "kept": 0.5, "broken": 1.5}, "kept_back_bonds": {"to": "Si", "length_Å": [1.706, 1.88], "ICOHP_eV": [-8.64, -5.71], "ICOBI": [0.897, 0.551]}}, {"atoms": "4 Si, bonded to 1 F of the added atoms", "rise_Å": 0.37, "Bader_charge_e": [3.21, 3.27], "change_of_Löwdin_charge_e": 0.14, "back_bonds_an_atom": {"before": 3.8, "kept": 2.8, "broken": 1.0}, "kept_back_bonds": {"to": "N", "length_Å": [1.733, 1.711], "ICOHP_eV": [-8.2, -8.51], "ICOBI": [0.799, 0.811]}}, {"atoms": "2 Si, bonded to 2 F of the added atoms", "rise_Å": 1.05, "Bader_charge_e": [3.21, 3.32], "change_of_Löwdin_charge_e": 0.22, "back_bonds_an_atom": {"before": 3.5, "kept": 1.5, "broken": 2.0, "new": {"N": 0.5}}, "kept_back_bonds": {"to": "N", "length_Å": [1.727, 1.766], "ICOHP_eV": [-7.95, -7.63], "ICOBI": [0.798, 0.744]}}], "broken_back_bonds_in_the_cell": 8, "held_by_hydrogen_bonds_alone": {"NH₃": 1}}, "levels_eV": {"about": "The edges are the highest filled and lowest empty levels on the mesh, from the vacuum over the top face. The whole slab's are often states of its untreated back, so the upper half's take only levels with a third or more of their weight above about the starting slab's middle, and can jump by 1 eV or more as a level crosses that share. They are a thin slab's, which may be surface states, and aren't the bulk's ionisation energy or electron affinity.", "edges": {"r²SCAN+rVV10": {"before": {"whole_slab": [-6.5, -2.21], "upper_half": [-6.5, -2.21]}, "after": {"whole_slab": [-5.88, -1.27], "upper_half": [-5.88, -0.89]}}, "HSE06": {"before": {"whole_slab": [-7.16, -2.02], "upper_half": [-7.16, -2.02]}, "after": {"whole_slab": [-6.56, -1.28], "upper_half": [-6.56, -1.05]}}}, "rise_of_the_vacuum_level_over_the_held_atoms'_potential": {"r²SCAN+rVV10": -0.69, "RPBE": -0.67, "rev-vdW-DF2": -0.69, "HSE06": -0.68}}, "other_structures": {"others_that_r²SCAN+rVV10_relaxed_to_within_0.01_to_0.2_eV_a_cell": 0}, "structure": {"about": "Relaxed in r²SCAN+rVV10, in Cartesian Å, and without its 25 deepest atoms.", "cell": [[10.728, 0.0, 0.0], [0.593, 10.854, 0.0], [0.0, 0.0, 28.0]], "added": ["H 1.44 4.70 13.18", "H 2.11 5.79 12.04", "H 2.57 8.11 12.02", "H 3.94 7.22 11.92", "F 1.07 2.39 10.84", "F 9.83 10.59 10.72", "F 0.65 8.23 10.22", "H 2.13 0.36 10.13", "F 1.92 4.40 9.89", "F 4.37 5.68 9.80", "H 5.76 8.58 9.76", "F 6.21 3.99 9.75", "F 2.26 2.00 8.46", "H 10.70 2.10 8.45", "F 10.76 4.38 7.77", "H 9.27 9.64 7.06"], "others": ["F 2.51 2.71 12.70", "N 1.53 4.89 12.19", "H 0.61 5.12 11.82", "N 2.95 7.24 11.67", "H 4.45 2.66 11.33", "Si 2.23 3.43 11.24", "F 7.57 9.55 11.05", "F 4.97 0.22 10.75", "N 3.87 3.22 10.73", "H 2.92 7.31 10.66", "Si 8.55 10.07 9.94", "F 7.02 7.09 9.86", "F 8.56 2.97 9.74", "N 3.24 10.46 9.68", "Si 4.65 4.13 9.54", "Si 4.89 10.64 9.38", "H 8.63 5.12 9.08", "N 9.03 8.70 9.01", "N 7.42 0.50 9.00", "N 5.50 9.07 8.91", "Si 10.74 8.54 8.79", "Si 8.00 7.35 8.62", "Si 8.40 1.90 8.59", "N 8.88 5.92 8.51", "Si 2.50 9.78 8.31", "N 0.82 9.94 8.21", "N 4.72 1.00 8.20", "N 3.05 8.13 8.11", "H 1.99 5.11 8.05", "N 9.93 1.59 8.03", "N 4.25 3.74 7.91", "N 0.40 7.24 7.76", "Si 4.75 7.96 7.72", "Si 6.35 0.85 7.65", "Si 3.61 2.20 7.60", "Si 10.18 5.84 7.44", "N 7.31 2.27 7.31", "N 5.07 6.28 7.24", "N 2.33 5.54 7.20", "N 7.22 7.59 7.13", "Si 1.99 7.19 7.10", "Si 10.37 0.29 7.00", "Si 3.92 5.08 6.86", "N 3.01 10.45 6.83", "N 9.74 10.18 6.34", "N 7.04 10.64 6.30", "Si 6.48 6.23 6.23", "N 5.03 8.75 6.18", "Si 6.73 8.96 6.14", "N 3.02 2.19 5.99", "N 7.29 4.75 5.92", "Si 7.46 3.04 5.80", "N 9.85 5.95 5.79", "Si 3.49 9.26 5.65", "Si 2.10 0.74 5.62", "N 0.41 1.12 5.60", "N 2.37 7.85 5.54", "N 3.94 4.81 5.14", "N 9.09 3.27 4.99", "Si 8.70 4.95 4.91", "N 7.90 8.59 4.90", "N 6.38 2.14 4.84", "Si 9.29 9.66 4.78", "Si 2.89 3.43 4.77", "Si 6.70 0.46 4.71", "N 6.18 6.62 4.52", "Si 10.62 2.41 4.50", "N 3.26 10.44 4.43", "Si 10.28 6.88 4.40", "N 1.19 3.55 4.28"]}, "run_times": ["r²SCAN+rVV10 relaxation of the starting surface in our DFT code, with other functionals' single points, 2 runs (95 atoms): 341 to 442 s each on 16 vCPUs (AMD EPYC, Intel Xeon 6975P-C).", "r²SCAN+rVV10 relaxations of a gas in our DFT code, with other functionals' single points, 3 runs (2 to 5 atoms): 56 to 1,851 s each on 8 vCPUs (AMD EPYC).", "relaxations with the treatment undone, on the learned potential PET-MAD-S (1.6): 58 s on 16 vCPUs (AMD EPYC 9755).", "HSE06 single points in our DFT code, from r²SCAN+rVV10's states, 2 runs (95 to 111 atoms): 28 to 54 s each on one H100.", "basin hopping on the learned potentials PET-MAD-XS and PET-MAD-S (1.6), 6 runs (111 atoms): 2,499 to 5,026 s each on 16 vCPUs (AMD EPYC, Intel Xeon).", "random changes to structures, with no calculation, 2 runs: 8 to 9 s each on 4 vCPUs (AMD EPYC).", "relaxations with a learned potential, and not DFT, 6 runs (111 atoms): 2 to 52 s each on one shared H100.", "r²SCAN+rVV10 relaxations of a coverage's candidates in our DFT code, with other functionals' single points (111 atoms): 2,477 s on 16 vCPUs (Intel Xeon 6975P-C).", "r²SCAN+rVV10 relaxations of the surfaces that products leave behind, in our DFT code, with other functionals' single points (107 atoms): 1,650 s on 16 vCPUs (AMD EPYC 9755)."]}